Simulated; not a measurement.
{"formula": "NaCrSi2O6", "space_group": "C2/c", "property": "the elastic constants, and the bulk, shear and Young's moduli", "method": {"name": "small strains, starting from the crystal as relaxed in r²SCAN", "program": "VASP 6.6.1", "run_in": "r²SCAN", "as_run": ["VASP strained the relaxed crystal, in r²SCAN."], "in_general": "The cell is strained slightly along each independent direction, its atoms are relaxed, and the elastic constants are read from the stresses, in the ground state's own method and magnetic order. The moduli are Hill's means for a dense polycrystal at 0 K. They say how a perfect crystal gives at first, and nothing of when it yields or breaks. Our DFT code, VASP or ABINIT gives the forces and stresses, and our own scripts fit the constants to them. Outside our DFT code they also relax the atoms, and they correct VASP's stress for its cutoff."}, "notes": ["VASP strained the relaxed crystal, in r²SCAN."], "values": {"bulk_modulus_in_GPa": 133, "shear_modulus_in_GPa": 80, "Young's_modulus_in_GPa": 201}, "structure": {"cell": {"a": 9.589, "b": 8.705, "c": 5.277, "beta": 107.7}, "sites": [["Na", "4e", 0, 0.2009, 0.25], ["Cr", "4e", 0, 0.5924, 0.25], ["Si", "8f", 0.2072, 0.0916, 0.7648], ["O", "8f", 0.1139, 0.42, 0.1375], ["O", "8f", 0.1392, 0.2592, 0.6944], ["O", "8f", 0.1464, 0.0096, 0.9895]], "relaxed_in": "r²SCAN", "starting_structure": "a measured one from the Crystallography Open Database"}, "notes_on_the_results": {"notes": ["Elastic constants in GPa (atoms relaxed under strains of about 1%, x along a and y in the plane of a and b): C₁₁ = 233, C₁₂ = 92.9, C₁₃ = 60.5, C₂₂ = 226, C₂₃ = 71.4, C₃₃ = 304, C₄₄ = 75.4, C₅₅ = 58.7, C₆₆ = 102, C₁₅ = 16.2, C₂₅ = 8.6, C₃₅ = 12.6, C₄₆ = 0.4.", "A polycrystal, by Hill's mean: bulk modulus 133 GPa, shear modulus 80.5 GPa, Young's modulus 201 GPa, Poisson's ratio 0.25."]}, "run_times": {"this_calculation": ["The learned potential PET-OMat, finite-difference Hessian to precondition DFT's relaxation, 9 runs (20 atoms): 11 to 14 s each on 4 vCPUs (AMD EPYC), summing to 1.8 min.", "VASP, r²SCAN relaxation in a fixed cell for the elastic constants, 5 runs (20 atoms, 90 k-points, spin-polarised): from 13 min (3 steps) to 18 min (4 steps) on 16 vCPUs (AMD EPYC), summing to 81 min.", "VASP, r²SCAN relaxation in a fixed cell for the elastic constants, 4 runs (20 atoms, 90 k-points, spin-polarised): from 14 min (4 steps) to 26 min (5 steps) on 32 vCPUs (AMD EPYC), summing to 80 min.", "Together these used 64 vCPU-hours."]}}